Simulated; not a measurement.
{"formula": "Nd(SO4)(OH)", "space_group": "P2_1/c", "property": "point defect", "of": {"defect": "interstitial O"}, "method": {"name": "HSE06 supercell at one k-point, with the atoms held where r²SCAN left them after a search in PBEsol, and corrected for its size", "program": "VASP 6.6.1, with our DFT code for the band gap and the permittivities, and pydefect 0.10.1 for the correction"}, "notes": ["Charges from +2 to −2 were calculated, in a supercell of 128 atoms whose images lie 9.6 Å apart. There, at one mean-value k-point, away from Γ, VASP relaxed 17 defect structures with PBEsol, and then, with r²SCAN, the best at each charge that the defect held. A relaxation stops, often at its first step in the second functional, once it is predicted to gain under 4 meV more in the first or 8 meV in the second, and that gain is counted. One that runs out of steps may have up to 50 meV left. The size correction (after Kumagai and Oba) uses a static permittivity of 7.7 to 10.5 by axis.", "Each charge's spin was chosen at a k-point that splits degenerate levels, and in PBEsol unless another came close there, so a higher one may be the true one. Only its likeliest places were calculated, so a lower one may have been missed. Only the nearest neighbours are listed, so longer bonds may be left out.", "The remaining notes are on the crystal's structure and ground state.", "Nd is calculated as trivalent, with its 4f electrons held in the core, so their moment and levels are left out. Its PAW file is pslibrary's, regenerated with an added f projector that was set by agreement with VASP.", "The gap in r²SCAN is usually too narrow, but the 4f levels that are left out, above all Pr's and Tb's, can really lie inside a wide gap, and make the real one narrower still."], "caution": "Some of these results are doubtful; see the notes after them.", "values": {"host_band_gap_eV": 7.38, "stable_charges": [2, 1, 0, -2], "transition_levels": [{"charges": "+2/+1", "above_valence_band_eV": 0.95, "below_conduction_band_eV": 6.44}, {"charges": "+1/0", "above_valence_band_eV": 2.1, "below_conduction_band_eV": 5.28}, {"charges": "0/-2", "above_valence_band_eV": 3.51, "below_conduction_band_eV": 3.88}]}, "structure": {"cell": {"a": 4.491, "b": 12.491, "c": 7.043, "beta": 111.34}, "sites": [["Nd", "4e", 0.1642, 0.0644, 0.3019], ["H", "4e", 0.2101, 0.6543, 0.9742], ["S", "4e", 0.4052, 0.1455, 0.8869], ["O", "4e", 0.198, 0.0687, 0.9488], ["O", "4e", 0.2278, 0.2455, 0.8185], ["O", "4e", 0.2363, 0.5852, 0.0413], ["O", "4e", 0.3014, 0.6654, 0.4386], ["O", "4e", 0.4717, 0.0963, 0.7157]], "relaxed_in": "r²SCAN", "starting_structure": "a measured one from the Crystallography Open Database"}, "ground_state": {"method": "r²SCAN", "program": "our DFT code", "energy_above_hull_meV_per_atom": 0, "magnetic_order_without_4f_moments": "none"}, "notes_on_the_results": {"notes": ["VASP then ran HSE06 on five of the defect's structures and on the perfect cell, with the atoms held. Those are the states that were stable in r²SCAN or might become so, and the hybrid hasn't tested any other charge. The valence-band top is the perfect cell's highest level, moved by r²SCAN's step from its k-point to the true top, and the gap of 7.4 eV is HSE06's by our DFT code. The 4f electrons of Nd are held in the core, so any band edge, level or trapping that they would bring is left out.", "As the Fermi level rises through the gap, the defect's charge goes from +2 to +1, then 0, then −2. (+2/+1) lies 0.95 eV above the valence-band top and 6.44 eV below the conduction-band bottom. (+1/0) lies 2.10 eV above the valence-band top and 5.28 eV below the conduction-band bottom. (0/−2) lies 3.51 eV above the valence-band top and 3.88 eV below the conduction-band bottom. It takes more than one electron at once (negative U), and there the charge −1 lies 0.18 eV higher.", "Counting from the valence-band top, the study from r²SCAN's energies, in the same gap, has (+2/+1) at 1.06 eV; (+1/0) at 2.13 eV; (0/−1) at 3.50 eV; (−1/−2) at 3.51 eV.", "At a charge of −2, it has 1 S at 1.44 Å and 1 H at 1.55 Å, and one S atom has moved 0.8 Å towards it. At a charge of 0, it has 1 O at 1.46 Å and 1 S at 1.58 Å, and one O atom has moved 0.9 Å away from it. At a charge of +1, with one unpaired electron and 94% of the atoms' spin on two O, it has 1 O at 1.33 Å, and one H atom has moved 1.5 Å away from it. At a charge of +2, with two unpaired electrons and 91% of the atoms' spin on two O, it has 1 O at 1.24 Å, and one H atom has moved 1.6 Å away from it.", "At a charge of +2, HSE06 leaves a force of 1.7 eV/Å, net of any in the perfect cell, on an atom, so that state might gain up to some tenths of an eV by relaxing.", "In the study in r²SCAN, the last hole at a charge of +2 is bound hardly more deeply, if at all, than one that traps itself in the perfect crystal, which gains 1.08 eV with its self-interaction avoided. So it may belong or pass to the host, and that charge may not be stable. HSE06 often makes so wide a gap too narrow, by a few tenths of an eV or, in the widest, by over 2 eV, so levels may lie further from one edge or both than is given, and one just inside the true gap may be missed."], "on_the_method": {"known_error": "This sort of defect wasn't checked systematically, but donors' levels deeper than 0.1 eV were 0.3 eV from measured ones on average, and anion vacancies' 0.5 eV."}}, "run_times": {"this_property": ["Our DFT code, r²SCAN single point (32 atoms, 24 k-points): 28 s on 4 vCPUs (Intel Xeon).", "Our DFT code, HSE06 single point with band energies (32 atoms, 12 k-points, bands at 4 k-points): 2.2 min on 16 vCPUs (Intel Xeon).", "Our DFT code, r²SCAN single point with band energies (32 atoms, 56 k-points, bands at 4 k-points): 10 s on 16 vCPUs (Intel Xeon).", "Our DFT code, r²SCAN DFPT Γ-point phonons, permittivity and Born charges with their ground state (32 atoms, 24 k-points): 18 min on 16 vCPUs (Intel Xeon).", "pydefect, finite-size charge corrections, 21 runs: 2 to 5 s each on 4 vCPUs, summing to 64 s.", "Its runs, timed or not, include those on the perfect crystal, and the semilocal search for the defect's structures."]}}